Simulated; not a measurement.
{"formula": "Na3GdBr6", "space_group": "P2_1/c", "property": "Bader charges", "method": {"name": "r²SCAN+rVV10, with Bader's analysis of the density", "program": "our DFT code", "known_error": "In our tests on over 100 crystals, our DFT code's and VASP's mean charges of an element differed by 0.01 e in the median, and by about 0.3 e at most, in perchlorates, where our DFT code's match a calculation with all the electrons."}, "notes": ["A Bader charge is not an oxidation state: in a salt it's usually smaller, and in an alloy it also counts how the atoms share the space.", "Our own script averages the atoms' charges, and gives any maximum of the density on a bond between two like atoms of a non-metal or metalloid to those atoms.", "The remaining notes are on the crystal's structure and ground state.", "The gap of a halide in r²SCAN+rVV10 is typically 25 to 35% too narrow, by our tests.", "r²SCAN+rVV10 can choose the wrong magnetic order, or give one to a crystal that really has none."], "caution": "The crystal's structure or ground state is in some doubt; see the notes after the results.", "values": {"mean_charges_e": {"Na": 0.88, "Gd": 2.01, "Br": -0.78}, "mean_basin_volumes_Å3": {"Na": 10.0, "Gd": 16.8, "Br": 40.4}}, "structure": {"cell": {"a": 7.068, "b": 7.68, "c": 12.685, "beta": 122.8}, "sites": [["Na", "2a", 0, 0, 0], ["Na", "4e", 0.2037, 0.0966, 0.7426], ["Gd", "2d", 0.5, 0, 0.5], ["Br", "4e", 0.1029, 0.1793, 0.4282], ["Br", "4e", 0.2555, 0.6862, 0.4219], ["Br", "4e", 0.4072, 0.0593, 0.2558]], "relaxed_in": "r²SCAN+rVV10", "starting_structure": "a calculated one from the Materials Project"}, "ground_state": {"method": "r²SCAN+rVV10", "program": "our DFT code", "energy_above_hull_meV_per_atom": 19, "magnetic_order": "ferromagnetic", "kind_of_order_is_decided_in_this_method": false}, "notes_on_the_results": {"notes": ["The remaining notes are on the crystal's structure and ground state.", "The magnetic order is undecided, since the lowest states are too close to rank with confidence. The spins lie 7.1 Å or more apart and hardly couple, so they would be paramagnetic at all but the lowest temperatures.", "The gap depends on the order: in r²SCAN+rVV10 and on the same k-points, another state, with opposed spins and no net moment, has a gap that is 0.05 eV wider."]}, "run_times": {"this_property": ["Our DFT code, r²SCAN+rVV10 single point with Bader charges (20 atoms, 72 k-points, spin-polarised): 62 s on 16 vCPUs (AMD EPYC)."]}}